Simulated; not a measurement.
{"formula": "Ti4PN3", "space_group": "P6_3/mmc", "property": "Bader charges", "method": {"name": "r²SCAN, with Bader's analysis of the density", "program": "our DFT code", "known_error": "In our tests on over 100 crystals, our DFT code's and VASP's mean charges of an element differed by 0.01 e in the median, and by about 0.3 e at most, in perchlorates, where our DFT code's match a calculation with all the electrons."}, "notes": ["Sites are numbered by element in the order of the structure's list, and are given only where an element's atoms differ by 0.05 e or more.", "A Bader charge is not an oxidation state: in a salt it's usually smaller, and in an alloy it also counts how the atoms share the space.", "Our own script averages the atoms' charges, and gives any maximum of the density on a bond between two like atoms of a non-metal or metalloid to those atoms.", "Electrons between the atoms, as in an electride, count as an atom's unless the density has a maximum there."], "values": {"mean_charges_e": {"Ti": 1.72, "P": -1.35, "N": -1.84}, "charges_of_unlike_sites_e": {"Ti1": 1.6, "Ti2": 1.84}, "mean_basin_volumes_Å3": {"Ti": 8.2, "P": 18.4, "N": 11.6}}, "structure": {"cell": {"a": 3.06, "c": 21.176}, "sites": [["Ti", "4e", 0, 0, 0.1679], ["Ti", "4f", "1/3", "2/3", 0.0588], ["P", "2c", "1/3", "2/3", 0.25], ["N", "2a", 0, 0, 0], ["N", "4f", "1/3", "2/3", 0.6135]], "relaxed_in": "r²SCAN", "starting_structure": "a calculated one from the Open Quantum Materials Database"}, "ground_state": {"method": "r²SCAN", "program": "our DFT code", "energy_above_hull_meV_per_atom": 54, "magnetic_order": "none"}, "run_times": {"this_property": ["Our DFT code, r²SCAN single point with Bader charges (16 atoms, 768 k-points): 22 s on 4 vCPUs (AMD EPYC)."]}}